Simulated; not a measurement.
{"formula": "Ru4AgGa5", "space_group": "P4/mmm", "property": "relaxed structure and formation energy", "method": {"name": "r²SCAN", "program": "dft", "known_error": "On alloys and other crystals with few anions or none in our tests, it missed measured formation enthalpies by 0.05 eV per atom and volumes by 1.5% on average. Its competing phases and elements may have used any of our builds. Put on one zero, their energies agreed within 0.13 meV per atom in nine of ten, but about one magnetic run in fifty ended in another state."}, "notes": ["A learned potential took the relaxation's first steps, and DFT finished it. No distortion of lower symmetry was looked for, except any that an order of spins or orbitals brings, so the crystal may be unstable against one.", "The hull is built from a list of measured and predicted phases of these elements, in the same method. Most of those were relaxed by a learned potential and then loosely by DFT, which in a few left the potential's cell as it was.", "In our tests the cohesive energies of 22 transition metals missed by 0.4 eV per atom on average, and a compound carries its elements' errors in proportion.", "The states at the Fermi level are averaged over about 0.1 eV.", "A label such as Ru1 counts that element's sites, in the structure's order.", "The formation energy is relative to hcp Ru, fcc Ag and α-Ga.", "Our list of phases has no other structure of this formula, so none was compared."], "values": {"formation_energy_eV_per_atom": -0.255, "energy_above_hull_meV_per_atom": 74, "cohesive_energy_eV_per_atom": 4.48, "band_gap_eV": 0.0, "states_at_fermi_level_per_eV_per_atom": 0.63, "unenhanced_sommerfeld_coefficient_mJ_per_K2_per_mol_of_atoms": 1.48, "density_g_per_cm3": 10.16, "volume_Å3_per_atom": 14.07, "magnetic_order": "none", "dimensions_of_bonding": 3, "is_polar": false, "nearest_neighbours_Å": {"Ru–Ga": 2.51, "Ag–Ga": 2.8}, "neighbours": {"Ru1": "8 Ga (4 at 2.51 and 4 at 2.66 Å), 5 Ru (1 at 2.99 and 4 at 3.06 Å) and 1 Ag at 3.05 Å", "Ru2": "8 Ga (4 at 2.60 and 4 at 2.62 Å) and 6 Ru (1 at 2.95, 1 at 2.99 and 4 at 3.06 Å)", "Ag": "8 Ga at 2.80 Å, 2 Ru at 3.05 Å and 4 Ag at 3.06 Å", "Ga1": "8 Ru at 2.62 Å and 6 Ga (2 at 2.91 and 4 at 3.06 Å)", "Ga2": "4 Ru at 2.51 Å, 4 Ag at 2.80 Å and 5 Ga (1 at 2.83 and 4 at 3.06 Å)", "Ga3": "8 Ru (4 at 2.60 and 4 at 2.66 Å) and 6 Ga (1 at 2.83, 1 at 2.91 and 4 at 3.06 Å)"}, "lowest_mixture_of_other_formulas": [{"formula": "RuGa2", "space_group": "Fddd", "share_of_atoms": 0.75, "formation_energy_eV_per_atom": -0.439, "structure_is_from": "the Materials Project"}, {"formula": "Ru", "share_of_atoms": 0.15}, {"formula": "Ag", "share_of_atoms": 0.1}], "energy_above_that_mixture_meV_per_atom": 74}, "structure": {"cell": {"a": 3.059, "c": 15.032}, "sites": [["Ru", "2g", 0, 0, 0.2028], ["Ru", "2g", 0, 0, 0.4018], ["Ag", "1a", 0, 0, 0], ["Ga", "1d", 0.5, 0.5, 0.5], ["Ga", "2h", 0.5, 0.5, 0.118], ["Ga", "2h", 0.5, 0.5, 0.3061]], "relaxed_in": "r²SCAN", "before_relaxation": {"source": "a calculated one from the Alexandria database", "space_group": "P4/mmm", "cell": {"a": 3.094, "c": 15.189}, "sites": [["Ru", "2g", 0, 0, 0.2033], ["Ru", "2g", 0, 0, 0.4025], ["Ag", "1a", 0, 0, 0], ["Ga", "1d", 0.5, 0.5, 0.5], ["Ga", "2h", 0.5, 0.5, 0.1179], ["Ga", "2h", 0.5, 0.5, 0.3059]]}}, "notes_on_the_results": {"notes": ["No lower state came from starting with parallel or opposed spins."]}, "run_times": {"relaxation_and_ground_state": ["The learned potential PET-MAD, first guess at the structure, which DFT may not use (10 atoms): 15 s on 4 vCPUs (Intel Xeon).", "r²SCAN single point, 10 runs: from 7 s (10 atoms, 256 k-points, light settings) to 28 s (20 atoms, 128 k-points, spin-polarised, light settings) on 4 vCPUs, summing to 2.8 min.", "r²SCAN single point (20 atoms, 128 k-points, spin-polarised, light settings): 14 s on 16 vCPUs (AMD EPYC).", "r²SCAN relaxation (10 atoms, 288 k-points, 5 steps): 16 s on 4 vCPUs (AMD EPYC).", "r²SCAN single point with band energies (10 atoms, 324 k-points, bands at 162 k-points): 9 s on 16 vCPUs (AMD EPYC).", "Together these used 19 vCPU-minutes."]}}